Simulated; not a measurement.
{"formula": "Fe4Ru8GaSi3", "space_group": "R-3m", "property": "Mössbauer parameters", "of": {"nucleus": "99Ru"}, "method": {"name": "r²SCAN", "program": "dft", "known_error": "In our tests its isomer shifts missed 11 measured ones by 0.06 mm/s on average, of a range of 1.9."}, "notes": ["The parameters are for atoms at rest. Velocities are for the γ ray of 89.4 keV. The coupling is eQVzz, for the excited level's tabulated quadrupole moment Q of +231 mb (Stone, IAEA, INDC(NDS)-0833, 2021). A site's number counts its element's sites in the structure's order.", "The hyperfine field rests on the calculated magnetic order, leaves out its orbital and dipolar parts, which can be as large, and isn't given as a value. In our tests on two oxides, with parallel spins, it was 0.9 and 2.9 times the measured one.", "The isomer shift is against Ru metal, from the density at the nucleus by a straight line that is fitted to the measured shifts of 11 sites. Four of those are complex ions, which we calculated in salts of our own choice. We haven't compared this nucleus's calculated couplings with measured ones.", "The gradients are those of the magnetic state, whose order, uneven filling of the orbitals or slight distortion can give a site a gradient or an asymmetry that the structure's symmetry forbids.", "The remaining notes are on the crystal's structure and ground state.", "r²SCAN can give a metal moments that are too large, or that the real one lacks, and can choose the wrong order."], "values": {"sites": {"Ru1": {"isomer_shift_mm_per_s": -0.39, "quadrupole_coupling_mm_per_s": 0.03, "Vzz_1e21_V_per_m2": 0.4, "asymmetry": 0, "Vzz_axis": "along c (along its bonds to Fe and Ga)", "contact_hyperfine_field_T": null}, "Ru2": {"isomer_shift_mm_per_s": -0.4, "quadrupole_coupling_mm_per_s": -0.01, "Vzz_1e21_V_per_m2": -0.135, "asymmetry": 0, "Vzz_axis": "along c (along its bonds to Fe and Si)", "contact_hyperfine_field_T": null}, "Ru3": {"isomer_shift_mm_per_s": -0.4, "quadrupole_coupling_mm_per_s": -0.02, "Vzz_1e21_V_per_m2": -0.3, "asymmetry": 0, "Vzz_axis": "along c (along its bonds to Fe and Si)", "contact_hyperfine_field_T": null}, "Ru4": {"isomer_shift_mm_per_s": -0.39, "quadrupole_coupling_mm_per_s": 0.01, "Vzz_1e21_V_per_m2": 0.162, "asymmetry": 0, "Vzz_axis": "along c (along its bonds to Fe and Si)", "contact_hyperfine_field_T": null}}, "mean_isomer_shift_mm_per_s": -0.4}, "structure": {"cell": {"a": 4.166, "c": 40.827}, "sites": [["Fe", "6c", 0, 0, 0.1253], ["Fe", "6c", 0, 0, 0.3747], ["Ru", "6c", 0, 0, 0.0643], ["Ru", "6c", 0, 0, 0.1875], ["Ru", "6c", 0, 0, 0.3108], ["Ru", "6c", 0, 0, 0.438], ["Ga", "3a", 0, 0, 0], ["Si", "3b", 0, 0, 0.5], ["Si", "6c", 0, 0, 0.2496]], "relaxed_in": "r²SCAN", "starting_structure": "a calculated one, made by putting other elements into a structure from the Materials Project or the Crystallography Open Database and relaxing it with the learned potential PET-OMat"}, "ground_state": {"method": "r²SCAN", "program": "dft", "energy_above_hull_meV_per_atom": 0, "magnetic_order": "ferromagnetic"}, "notes_on_the_results": {"notes": ["At Ru1 the calculation gives a contact hyperfine field of −29.8 T, counted as positive along the crystal's net spin moment.", "At Ru2 the calculation gives a contact hyperfine field of −30.4 T, counted as positive along the crystal's net spin moment.", "At Ru3 the calculation gives a contact hyperfine field of −35.4 T, counted as positive along the crystal's net spin moment.", "At Ru4 the calculation gives a contact hyperfine field of −29.6 T, counted as positive along the crystal's net spin moment.", "By Löwdin's projections, Ru1's d orbitals hold 7.53 electrons, and dxy + dx²−y² − (dxz + dyz)/2 − dz² is 0.00, with z along the axis of Vzz; Ru3's d orbitals hold 7.53 electrons, and dxy + dx²−y² − (dxz + dyz)/2 − dz² is +0.01, with z along the axis of Vzz; Ru4's d orbitals hold 7.54 electrons, and dxy + dx²−y² − (dxz + dyz)/2 − dz² is −0.01, with z along the axis of Vzz. These counts move charge from anions to cations, so they compare only between sites with like neighbours, and to about 0.03 electron. A positive imbalance makes Vzz more positive, but uneven p orbitals, which aren't counted, often outweigh it."]}, "run_times": {"this_property": ["r²SCAN single point with electric field gradients, 2 runs (16 atoms, spin-polarised): 34 s (432 k-points) and 54 s (1,024 k-points) on 16 vCPUs (AMD EPYC).", "r²SCAN single point (16 atoms, 1,024 k-points, spin-polarised): 75 s on 16 vCPUs (AMD EPYC).", "Together these used 43 vCPU-minutes."]}}